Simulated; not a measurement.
{"formula": "Ta5Co4P4", "space_group": "I4/m", "property": "magnetic ground state among collinear orders", "method": {"name": "r²SCAN", "program": "dft", "known_error": "On metals of V to Ni other than oxides and halides in our tests, it told rightly whether a magnet has a net moment or is an antiferromagnet in 82 of 96, made strong magnets' net moments 14% too large on average, and gave moments to 13 of 22 that have no magnetic order. Its competing phases and elements may have used any of our builds. Put on one zero, their energies agreed within 0.13 meV per atom in nine of ten, but about one magnetic run in fifty ended in another state."}, "notes": ["The moments are spins alone, and a site's is that within a sphere whose radius is about 0.4 of its atom's shortest bond.", "The values with spin–orbit coupling rest on a further run, with no atom moved and the spins started along c. All the others leave it out.", "r²SCAN puts the magnetic metals Cr, Fe and Co too low in energy beside many of their compounds, so one that has been made can seem unstable, most of all where that element is among its competing phases.", "Plain r²SCAN's moments in the antiferromagnetic metals that we tested were about right where the measured ones are large, but 1 to 2 μB too high where those are about 2 μB or less. Plain r²SCAN also gives moments, small or large, to many metals that have no magnetic order."], "caution": "Some of these results are doubtful; see the notes after them.", "structure": {"cell": {"a": 9.855, "c": 3.496}, "sites": [["Ta", "2a", 0, 0, 0], ["Ta", "8h", 0.3035, 0.3686, 0], ["Co", "8h", 0.1106, 0.5811, 0], ["P", "8h", 0.0543, 0.2616, 0]], "relaxed_in": "r²SCAN", "starting_structure": "a guess, made by putting other elements into another crystal's structure, and relaxing or resizing it with learned potentials"}, "values": {"magnetic_order": "antiferromagnetic", "kind_of_order_is_decided_in_this_method": true, "net_moment_μB_per_formula_unit": 0.0, "site_moments_μB": {"Co": [0.85, -0.85]}, "with_spin_orbit": {"sizes_of_spin_moments_μB": {"Co": 0.86}}, "without_it_on_the_same_k_points": {"sizes_of_spin_moments_μB": {"Co": 0.86}}, "list_of_orders": [{"order": "the ground state's order (spins opposed in none of the Co–Co pairs at 2.59 Å, none at 2.70 Å, all at 4.66 Å, all at 5.54 Å and none at 5.58 Å)", "energy_meV_per_magnetic_atom": -5.4}, {"order": "parallel spins", "energy_meV_per_magnetic_atom": 0}, {"order": "spins opposed in half of the Co–Co pairs at 2.59 Å, none at 2.70 Å, half at 4.66 Å, none at 5.54 Å and half at 5.58 Å (0.5 μB on Co)", "energy_meV_per_magnetic_atom": 12.9}, {"order": "spins opposed in half of the Co–Co pairs at 2.59 Å, none at 2.70 Å, half at 4.66 Å, half at 5.54 Å and half at 5.58 Å (0.5 μB on Co)", "energy_meV_per_magnetic_atom": 13.2}]}, "ground_state": {"method": "r²SCAN", "program": "dft", "energy_above_hull_meV_per_atom": 18}, "notes_on_the_results": {"notes": ["By their coarse meshes of k-points, the list's energies can be several meV off.", "Spins are parallel out to 4.42 Å, and opposed in all of the Co–Co pairs at 4.66 Å and in all at 5.54 Å. The spins form (100) layers 1.9 to 3.0 Å apart, two up and two down.", "This is the lowest state found from 12 collinear starts. The list's distances and energies, per Co, are from rougher runs with fewer k-points, on the structure relaxed from parallel spins. With the two compared states relaxed and with the full k-points, this state lies 6.5 meV per Co below parallel spins. The list leaves out further states, from +17.3 up."]}}